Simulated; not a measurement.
{"formula": "Cu2OSe", "space_group": "Cmcm", "property": "electric field gradients and quadrupole couplings", "method": {"name": "r²SCAN", "program": "dft", "known_error": "In our tests on 74 crystals, 83 quadrupole couplings of various elements lay typically 10% from the measured ones, and within 25% four times in five, though small ones can be far off."}, "notes": ["The gradients are for atoms at rest. Vzz is the tensor's principal value of largest size. A coupling is the size of eQVzz/h, for the isotope's tabulated quadrupole moment Q (Stone, IAEA, INDC(NDS)-0833, 2021). A site's number counts its element's sites in the structure's order.", "The remaining notes are on the crystal's structure and ground state.", "r²SCAN binds monovalent Cu in oxides too weakly against divalent Cu and the metal, by about 0.1 eV for each Cu atom in our test against measurement. So it makes Cu₂O unstable against CuO and Cu, though the real one is stable."], "caution": "Some of these results are doubtful; see the notes after them.", "structure": {"cell": {"a": 3.188, "b": 11.495, "c": 6.052}, "sites": [["Cu", "4a", 0, 0, 0], ["Cu", "4c", 0, 0.2982, 0.25], ["O", "4c", 0, 0.9032, 0.25], ["Se", "4c", 0, 0.6452, 0.25]], "relaxed_in": "r²SCAN", "starting_structure": "a calculated one from the Open Quantum Materials Database"}, "values": {"sites": {"Cu1": {"Vzz_1e21_V_per_m2": -4.54, "asymmetry": 0.83, "Vzz_axis": "towards a neighbouring O", "isotope": "63Cu", "quadrupole_coupling_size_MHz": 24.2, "highest_NQR_line_MHz": 13.4}, "Cu2": {"Vzz_1e21_V_per_m2": 2.76, "asymmetry": 0.46, "Vzz_axis": "along b", "isotope": "63Cu", "quadrupole_coupling_size_MHz": 14.7, "highest_NQR_line_MHz": 7.61}, "O": {"Vzz_1e21_V_per_m2": -1.93, "asymmetry": 0.55, "isotope": "17O", "quadrupole_coupling_size_MHz": 1.19, "highest_NQR_line_MHz": 0.34}, "Se": {"Vzz_1e21_V_per_m2": -18.4, "asymmetry": 0.58}}}, "ground_state": {"method": "r²SCAN", "program": "dft", "energy_above_hull_meV_per_atom": 88, "magnetic_order": "none"}, "notes_on_the_results": {"notes": ["By Löwdin's projections, Cu1's d orbitals hold 9.52 electrons, and dxy + dx²−y² − (dxz + dyz)/2 − dz² is +0.31, with z along the axis of Vzz; Cu2's d orbitals hold 9.54 electrons, and dxy + dx²−y² − (dxz + dyz)/2 − dz² is +0.16, with z along the axis of Vzz. These counts move charge from anions to cations, so they compare only between sites with like neighbours, and to about 0.03 electron. A positive imbalance makes Vzz more positive, but uneven p orbitals, which aren't counted, often outweigh it.", "At O and Se, a coarser mesh of k-points may change the gradient by up to a quarter, or by 0.04 × 10²¹ V/m² where it is small.", "Where the asymmetry is near 1, Vzz's sign and axis say little.", "The remaining notes are on the crystal's structure and ground state.", "The crystal's relaxation began in space group Pnma with 16 atoms in the primitive cell, and ended within 0.03 Å of the higher symmetry of space group Cmcm."]}, "run_times": {"this_property": ["r²SCAN single point with electric field gradients, 2 runs (8 atoms): 16 s (1,764 k-points) and 23 s (3,430 k-points) on 16 vCPUs (AMD EPYC).", "r²SCAN single point (8 atoms, 864 k-points): 37 s on 4 vCPUs (AMD EPYC).", "Together these used 13 vCPU-minutes."]}}